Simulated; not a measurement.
{"formula": "Sr2ZnBiN", "space_group": "P2_1/m", "property": "surface energy and band edges", "of": {"face": "(1 0 0)", "termination": "N, with 2 Sr at 0.18 Å beneath it as cut"}, "method": {"name": "r²SCAN+rVV10 on a slab, with HSE06 for the band edges that are marked so", "program": "dft", "known_error": "In our tests on ten faces, ionisation energies were on average 0.4 eV off in HSE06 and 0.8 in r²SCAN, and up to 1.1 and 1.7 too low (MgO), and seven faces' affinities 0.3 and 0.4 eV off on average, and up to 0.9 and 1.2; the surface energy is untested."}, "notes": ["The band edges are the crystal's own, and leave out the face's states in the gap.", "The cut breaks 5.3 Sr–Bi (3.48 Å) and 5.3 Sr–N (2.46 Å) bonds per nm², for the two new faces together.", "The slab is bare and stoichiometric. A learned potential (PET-OMat) chose its cut and starting positions, from which r²SCAN+rVV10 relaxed it, with its middle held. A reconstruction may have been missed.", "The remaining notes are on the crystal's structure and ground state.", "Without spin–orbit coupling, the gap in r²SCAN+rVV10 of a compound of Pb, Bi or Po can be far wider than the real one, as it is in PbTe and Bi₂Te₃.", "With spin–orbit coupling a gap in r²SCAN+rVV10 is usually too narrow, so it needn't be nearer the real one than the gap without."], "values": {"surface_energy_J_per_m2": 0.72, "ionisation_energy_eV": 2.04, "electron_affinity_eV": 1.58, "ionisation_energy_hse06_eV": 2.15, "electron_affinity_hse06_eV": 1.42, "gap_at_face_eV": 0.34, "empty_surface_states_below_conduction_bottom_eV": 0.12, "tensile_surface_stress_averaged_over_directions_N_per_m": 1.0, "outer_atoms_move_out_from_slab_middle_A": {"N": -0.11}}, "structure": {"cell": {"a": 7.15, "b": 4.231, "c": 8.881, "beta": 108.7}, "sites": [["Sr", "2e", 0.1925, 0.25, 0.3654], ["Sr", "2e", 0.1936, 0.25, 0.969], ["Zn", "2e", 0.555, 0.25, 0.7622], ["Bi", "2e", 0.686, 0.25, 0.303], ["N", "2e", 0.834, 0.25, 0.8332]], "relaxed_in": "r²SCAN+rVV10", "starting_structure": "a guess, made by putting other elements into another crystal's structure, and relaxing or resizing it with learned potentials", "slab": {"atoms": 30, "thickness_A": 20.3, "surface_cell": {"a": 4.23, "b": 8.88, "gamma": 90.0}}}, "ground_state": {"method": "r²SCAN+rVV10", "program": "dft", "energy_above_hull_meV_per_atom": 0, "magnetic_order": "none"}, "notes_on_the_results": {"notes": ["The values leave out spin–orbit coupling, which takes the crystal's gap from 0.46 to 0.36 eV, and can move both band edges."]}, "run_times": {"this_property": ["The learned potential PET-OMat, first guess at the structure, which DFT may not use (10 atoms): 13 s on 4 vCPUs (AMD EPYC).", "The learned potential PET-OMat, screening and relaxations of candidate slabs, 3 runs (at most 128 atoms): from 46 s (1 face) to 4.8 min (14 faces) on 16 vCPUs (AMD EPYC), summing to 6.5 min.", "r²SCAN+rVV10 relaxation in a fixed cell, 7 runs (cell with vacuum): from 16 s (20 atoms, 18 k-points, 4 steps) to 44 s (30 atoms, 36 k-points, 4 steps) on 16 vCPUs (AMD EPYC), summing to 3.2 min.", "r²SCAN+rVV10 single point, 8 runs: from 11 s (20 atoms, 15 k-points, cell with vacuum) to 51 s (30 atoms, 78 k-points, cell with vacuum) on 16 vCPUs (AMD EPYC), summing to 3.3 min.", "r²SCAN+rVV10 single point, 4 runs: from 15 s (10 atoms, 140 k-points) to 22 s (20 atoms, 12 k-points, cell with vacuum) on 4 vCPUs (AMD EPYC), summing to 73 s.", "r²SCAN+rVV10 single point with band energies, 3 runs (30 atoms, cell with vacuum): from 38 s (28 k-points, bands at 26 k-points) to 73 s (78 k-points, bands at 21 k-points) on 16 vCPUs (AMD EPYC), summing to 2.5 min.", "r²SCAN+rVV10 single point with band energies, 2 runs (10 atoms, bands at 1 k-point): 12 s (60 k-points) and 12 s (72 k-points) on 4 vCPUs (AMD EPYC).", "HSE06 single point with band energies (10 atoms, 60 k-points, bands at 1 k-point): 19 s on 16 vCPUs (AMD EPYC).", "HSE06 single point, 3 runs (20 atoms, cell with vacuum): from 34 s (8 k-points) to 55 s (15 k-points) on 16 vCPUs (AMD EPYC), summing to 2.2 min.", "Together these used 4.9 vCPU-hours.", "These runs were for 3 cuts of its faces together."]}}